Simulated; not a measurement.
{"formula": "Sr2Ir2Si", "space_group": "C2/c", "property": "orbital make-up of the electronic states", "method": {"name": "r²SCAN, with Löwdin's projections of the states", "program": "our DFT code", "known_error": "In our tests on 61 crystals, our DFT code and VASP agreed within 0.05 eV on a centre and 1 point on a share nine times in ten, but another choice of orbitals often changes a share by 10 to 60% of itself, and typically moves a centre by 0.1 eV, or by 0.3 for an early metal's d and 0.7 for a metal's p."}, "notes": ["Our DFT code projects the states on free atoms' orbitals, made orthogonal by Löwdin's method, and our own script averages over energy, so counts and shares are approximate.", "A shell's centre is the mean energy of the middle 80% of its filled states, over all its element's atoms, and its marks are the means around their 10% and 90% points. Its count includes its share of the bonds, so a formally empty shell has one too.", "Energies are from the Fermi level, and states are counted down to −12 eV, or −17 for Si 3p. A shell may have gaps between its marks, so its centre is a mean and needn't be a level. Weight in a distant band can pull a mark far out, and the centre too.", "Densities of states are of both spins, and are converged to about 5%, except beside narrow peaks and in dips. Those at the Fermi level are averaged over about 0.1 eV, so beside a steep edge they take in its tail.", "The rest of the states lies in shells that aren't named, such as most elements' outer s, or in no orbital, as between the atoms. Most metals' empty p shells aren't projected on, so their neighbours' counts and shares take in part of that weight.", "The empty d shell of Sr is projected on for the shares, and not for the counts.", "The d shell of Sr is wide enough to take in part of the neighbours' states, so its weight at the Fermi level can be too high.", "These states are calculated without spin–orbit coupling, which would split Ir 5d."], "structure": {"cell": {"a": 9.848, "b": 6.189, "c": 7.423, "beta": 100.05}, "sites": [["Sr", "8f", 0.1468, 0.1285, 0.1357], ["Ir", "8f", 0.1305, 0.36, 0.5099], ["Si", "4e", 0, 0.5555, 0.25]], "relaxed_in": "r²SCAN", "starting_structure": "a calculated one from the Open Quantum Materials Database"}, "values": {"filled_shells": {"Ir 5d": {"electrons_per_atom": 8.4, "centre_eV": -2.49, "lower_mark_eV": -4.2, "upper_mark_eV": -1.1}, "Si 3p": {"electrons_per_atom": 3.0, "centre_eV": -3.74, "lower_mark_eV": -5.4, "upper_mark_eV": -0.9}}, "states_at_the_fermi_level_per_eV_per_atom": 0.29, "mean_states_per_eV_per_atom_in_ranges_from_the_fermi_level": {"−1.5 to 0 eV": 0.51, "−0.3 to 0 eV": 0.3, "0 to 0.3 eV": 0.4, "0 to 1.5 eV": 0.48}, "shares_at_the_fermi_level_percent": {"Ir 5d": 36, "Sr 4d": 27, "Si 3p": 18, "the rest": 18}, "states_at_the_fermi_level_per_eV_per_atom_of_its_element": {"Sr 4d": 0.2, "Ir 5d": 0.27, "Si 3p": 0.26}}, "ground_state": {"method": "r²SCAN", "program": "our DFT code", "energy_above_hull_meV_per_atom": 9, "magnetic_order": "none"}, "notes_on_the_results": {"notes": ["Within 1.5 eV of the Fermi level the density of states, per eV and atom and averaged over about 0.1 eV, is highest (0.86) at −0.70 eV. Within 1.5 eV of the Fermi level it is lowest (0.26) at +0.55 eV."]}, "run_times": {"this_property": ["Our DFT code, r²SCAN single point with density of states, 2 runs (10 atoms, 245 k-points, 1,521-point k-mesh for the density of states): 33 to 36 s each on 16 vCPUs (AMD EPYC).", "Of these, the runs added for the analysis of the shells (methods run: r²SCAN) used 8.8 vCPU-minutes.", "Of these, the runs added for the analysis of the Fermi level (methods run: r²SCAN) used 9.6 vCPU-minutes.", "A calculation may also rest on runs that weren't added for it."]}}